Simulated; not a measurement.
{"step": "H2* + Br* → HBr* + H*", "face": "Mo₅Si₃(110)", "about": "Part of a network of reactions for the thermal atomic layer deposition of Mo5Si3 on itself. The slab was cut from the crystal at rev-vdW-DF2's lattice (a = 9.661, c = 4.905 Å), and is 6.8 Å thick, with its lowest 39% of atoms held and Si outermost. In rev-vdW-DF2 it had the lowest surface energy of 18 endings of 3 low-index faces that aren't polar, each in its smallest cell, at chemical potentials midway between those of the film's equilibria with its two neighbouring solids. In rev-vdW-DF2's tests of this slab with Cl, CO and an adatom, a finer k-mesh than the energies' moved an energy of adsorption by up to 0.01 eV (0.7%), a wider cell (where the site was the same) by 0.010 eV (0.5%), and more held layers by 0.11 eV (5.8%), where the percentages are of those energies' mean size.", "method": "Plane-wave PAW DFT in our DFT code. rev-vdW-DF2 made the structures and vibrations, from starts that learned potentials proposed, and r²SCAN+rVV10, optB88-vdW and RPBE are single points on those structures. optB88-vdW is close kin to rev-vdW-DF2, so their agreement shows little, and RPBE has no dispersion, so it binds large fragments too weakly. A star marks what is adsorbed. Each fragment is alone in its cell on a clean face, where a film that grows is crowded and rough. Energies are electronic, with no zero-point energy unless they say so. The slab is Mo30Si24, with its lowest 21 atoms held, in a cell of 1.01 nm² by 22.5 Å, with a dipole correction. Its k-mesh is 2×2 shifted for structures and 3×3 for energies, which are extrapolated from a Gaussian smearing of 0.2 eV. Each energy had a search for lower electronic states. rev-vdW-DF2's also tested for a magnet, and the other methods have spin only where it found one. Wavenumbers are with the slab held still, so by the reduced mass the stretch of a bond to one of its atoms is too low, by up to about half where that atom is much the lighter. Reactants and products are each at their lowest found, and apart, from runs that aren't among those timed here. For a metal complex that any cycle doses, a whole silane, H2, O2, O3 and N2O, that is only among the forms in which it lands from the gas. Atoms count as bonded within 1.22 times the sum of their covalent radii plus 0.1 Å, and hollows of different stacking aren't told apart.", "search": "The learned potential PET-MAD began 18 scans and 40 guesses with the bonds half made, and refined the lowest, which it also tried at 24 other places. Another learned potential climbed from 32 copies of the lowest tops. DFT tried 3 of the lowest paths, and a lower one may exist. Moves between sites and conformers are taken to be faster than the step. One calculator jumped between all these structures, which is the likely cause of any warning on its trajectory's energy.", "known_errors": ["Against 15 barriers of small molecules on Ru, Rh, Ir and NiAl, derived from measurements (three are those of functionals that match molecular beams, one of them RPBE), the mean absolute error was 0.41 eV (46% of the mean size) in rev-vdW-DF2, 0.50 (55%) in r²SCAN+rVV10, 0.35 (39%) in optB88-vdW and 0.16 (18%) in RPBE. On average rev-vdW-DF2 put the 7 from the gas 0.56 eV (77%) too low, the 5 splittings on the surface 0.29 eV (31%) too low and the 3 recombinations 0.28 eV (22%) too high. In rev-vdW-DF2, 29 differences between them of over 0.2 eV (0.87 on average) were 58% off, and 86% had the right sign. So rev-vdW-DF2 missed our pass mark (0.2 eV and 25%, with differences under 50% off and 85% right in sign). RPBE met it. Trends between faces are barely tested. No measured case had a halogen, a precursor or a large ligand, or was on Mo or a silicide.", "A random 162 steps were searched again on PET-MAD alone, about three times as hard and from another seed. In rev-vdW-DF2 its top was over 0.1 eV lower (about 14% of a typical barrier) in 24, and that much higher in 11. Only 10 of the lower ones were converged saddles that lead to the products, and those were at most 0.5 eV lower.", "As a test of the program alone, VASP made r²SCAN+rVV10 single points on the same structures for 1099 steps of smaller fragments without spin. Its barriers differed from our DFT code's by a mean 0.004 eV (0.6% of their mean size), and by at most 0.03."], "outcome": "The top is a saddle that was converged on DFT's forces, with a negative curvature along its mode. DFT relaxations from its two sides gave the structures before and after it. Those could stop at 0.05 eV/Å, so either may be a shelf and no true minimum. It's the highest point of a path of several stages, not all of which DFT followed.", "top_above_the_reactants_eV": {"rev-vdW-DF2": 1.52, "r²SCAN+rVV10": 1.53, "optB88-vdW": 1.55, "RPBE": 1.47, "range": "0.08 eV, 5% of their mean size (0.03 eV without RPBE)"}, "reaction_energy_eV": {"rev-vdW-DF2": 1.01, "r²SCAN+rVV10": 1.0, "optB88-vdW": 1.05, "RPBE": 0.95, "range": "0.10 eV, 10% of their mean size (0.05 eV without RPBE)", "signs": "agree"}, "rates": {"about": "By transition-state theory, at kT/h over the highest in free energy of the top and the two sides, with no tunnelling, diffusion or count of equivalent paths. Where two fragments meet, a constant is per site, and is to be multiplied by both coverages. The adsorbate's atoms vibrate harmonically on a rigid slab, with imaginary modes and those under 50 cm⁻¹ raised to that, which understates the entropy of what is loosely bound.", "°C": [200, 300, 400], "forward": {"rev-vdW-DF2_zero_point_change_to_the_top_eV": 0.0, "rev-vdW-DF2_prefactor_over_the_top_at_300_°C_per_s": "1.4e+10", "log10_rate_constant_per_s": {"rev-vdW-DF2": [-5.9, -3.2, -1.4], "r²SCAN+rVV10": [-6.0, -3.3, -1.5], "optB88-vdW": [-6.2, -3.5, -1.6], "RPBE": [-5.3, -2.8, -1.0], "range": [0.9, 0.7, 0.6], "range_without_RPBE": [0.3, 0.3, 0.2]}}, "backward": {"rev-vdW-DF2_zero_point_change_to_the_top_eV": -0.01, "rev-vdW-DF2_prefactor_over_the_top_at_300_°C_per_s": "1.4e+12", "log10_rate_constant_per_s": {"rev-vdW-DF2": [6.8, 7.7, 8.4], "r²SCAN+rVV10": [6.5, 7.5, 8.2], "optB88-vdW": [6.9, 7.8, 8.4], "RPBE": [6.7, 7.7, 8.3], "range": [0.4, 0.3, 0.2], "range_without_RPBE": [0.4, 0.3, 0.2]}}}, "in_rev-vdW-DF2": {"apart": {"H2*": "no bond to the slab", "Br*": "Br to 2 Mo", "HBr*": "no bond to the slab", "H*": "H to 2 Mo"}, "along_the_path": {"before": {"eV_against_the_top_on_the_structures_mesh": -0.82, "parting_H1–H2_Å": 0.86, "forming_H2–Br3_Å": 2.62, "bonded": "H to 1 Mo (×2); Br to 1 Mo and 1 Si"}, "top": {"eV_against_the_top_on_the_structures_mesh": 0.0, "parting_H1–H2_Å": 1.15, "forming_H2–Br3_Å": 1.57, "bonded": "H to 1 Mo"}, "after": {"eV_against_the_top_on_the_structures_mesh": -0.46, "parting_H1–H2_Å": 1.88, "forming_H2–Br3_Å": 1.45, "bonded": "H to 2 Mo"}}, "at_the_top": {"bonds_to_the_slab_Å": {"H1–Mo(s)": [1.77]}, "own_bonds_Å": {"H2–Br3": 1.57}, "bader_charge_e": -0.43, "bader_charges_e": {"H1": -0.31, "H2": 0.21, "Br3": -0.33}, "work_function_eV": {"clean": 4.92, "with_it": 5.28}, "d_band_centre_of_the_bonded_atoms_when_clean_eV": -0.32, "largest_move_of_a_slab_atom_Å": 0.14, "wavenumbers_cm-1": "76i 19 49 344 536 602 749 1054 1748", "structure_Å": "H1 0.00 0.00 0.81; H2 0.92 0.17 1.48; Br3 2.06 0.57 2.48; Mo(s) -0.24 -0.44 -0.88"}}, "run_times": ["a search for a fragment's poses with the learned potential PET-MAD (56 atoms): 132 s on 16 vCPUs (Intel Xeon).", "a search for a step's saddles with the learned potential PET-MAD (57 atoms): 1,528 s on 16 vCPUs (AMD EPYC).", "rev-vdW-DF2 search for a saddle and its ends in our DFT code, with the learned potential PET-MAD choosing the steps (57 atoms): 656 s on 16 vCPUs (Intel Xeon).", "rev-vdW-DF2 relaxation of a slab in our DFT code (54 atoms): 20 s on 16 vCPUs (AMD EPYC).", "rev-vdW-DF2 single point on a slab in our DFT code, with a search for lower electronic states, 3 runs (54 to 57 atoms): 14 to 130 s each on 16 vCPUs (AMD EPYC, Intel Xeon).", "r²SCAN+rVV10 single point on a slab in our DFT code, with a search for lower electronic states, 2 runs (54 to 57 atoms): 105 to 128 s each on 16 vCPUs (Intel Xeon).", "optB88-vdW single point on a slab in our DFT code, with a search for lower electronic states, 2 runs (54 to 57 atoms): 19 to 22 s each on 16 vCPUs (AMD EPYC, Intel Xeon).", "RPBE single point on a slab in our DFT code, with a search for lower electronic states, 2 runs (54 to 57 atoms): 16 to 17 s each on 16 vCPUs (AMD EPYC).", "searches for saddles and their ends with a learned potential, and not DFT (57 atoms): 19 s on one shared H100.", "rev-vdW-DF2 force constants of an adsorbate by finite differences in our DFT code (57 atoms): 306 s on 16 vCPUs (Intel Xeon)."]}